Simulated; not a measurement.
{"formula": "LiNiPO4", "space_group": "Pnma", "property": "the optical frequencies, with the atoms that move in each", "method": {"name": "lattice dynamics at Γ, starting from the crystal as relaxed in r²SCANh", "program": "our DFT code", "run_in": "r²SCANh", "as_run": ["Our DFT code calculated the vibrations at Γ from displacements in r²SCANh, for the relaxed crystal, in its magnetic order. The force constants come from a coarser k-mesh than usual, on which soft polar vibrations come out too soft."], "in_general": "The harmonic frequencies at the zone centre of the primitive cell are calculated in the ground state's own method and magnetic order, for a metal or an insulator. They leave out the longitudinal shift, anharmonicity and the rest of the zone, so they can't show that a crystal is stable. Against 15 or more crystals' measurements, r²SCAN's and HSE06's highest frequency was typically 2 or 3% off, more if soft. Our DFT code gives the force constants, or VASP the forces on displaced atoms, from which our own scripts take them. The scripts impose the crystal's symmetry and the acoustic sum rule, and find the modes."}, "notes": ["Our DFT code calculated the vibrations at Γ from displacements in r²SCANh, for the relaxed crystal, in its magnetic order. The force constants come from a coarser k-mesh than usual, on which soft polar vibrations come out too soft."], "structure": {"cell": {"a": 9.991, "b": 5.831, "c": 4.661}, "sites": [["Li", "4a", 0, 0, 0], ["Ni", "4c", 0.2254, 0.25, 0.484], ["P", "4c", 0.4063, 0.25, 0.9176], ["O", "4c", 0.0495, 0.25, 0.7023], ["O", "4c", 0.4015, 0.25, 0.2432], ["O", "8d", 0.1655, 0.5416, 0.2766]], "relaxed_in": "r²SCANh", "starting_structure": "a measured one from the Crystallography Open Database"}, "values": {"lowest_optical_vibration_at_Γ_in_cm⁻¹": 115, "highest_vibration_at_Γ_without_the_longitudinal_shift_in_cm⁻¹": 1158}, "notes_on_the_results": {"notes": ["Optical vibrations at Γ in cm⁻¹, each with the element that has the largest share of its kinetic energy: 115 (53% Ni), 123 (61% Ni), 129 (42% O), 166 (54% O), 174 (70% Ni), 178 (63% Ni), 184 (45% O), 186 (71% O), 196 (44% O), 197 (81% Ni), 199 (85% O), 202 (61% Ni), 203 (59% Li), 206 (91% Ni), 219 (72% Li), 227 (54% Li), 229 (40% O), 245 (44% O), 246 (54% Li), 249 (76% Li), 256 (63% O), 258 (59% O), 259 (64% O), 261 (79% O), 263 (34% Li), 264 (56% O), 273 (55% Li), 290 (40% O), 296 (61% O), 309 (39% O), 311 (93% O), 312 (69% Li), 315 (53% Ni), 327 (53% Li), 328 (93% O), 330 (91% O), 333 (77% O), 355 (83% O), 360 (90% O), 365 (54% O), 373 (49% Li), 426 (98% O), 445 (97% O), 445 (71% Li), 446 (69% Li), 459 (83% O), 467 (95% O), 468 (82% O), 474 (98% O), 497 (81% Li), 501 (73% O), 516 (56% Li), 524 (96% O), 544 (66% O), 546 (63% O), 576 (66% O), 581 (79% O), 581 (79% O), 592 (82% O), 593 (82% O), 601 (79% O), 640 (77% O), 644 (65% O), 658 (68% O), 659 (79% O), 948 (98% O), 949 (99% O), 954 (98% O), 955 (98% O), 956 (60% O), 964 (58% O), 983 (58% O), 992 (57% O), 1021 (59% O), 1031 (58% O), 1040 (61% O), 1087 (58% O), 1088 (56% O), 1102 (58% O), 1113 (55% O), 1158 (56% O). In a polar crystal these are the transverse frequencies.", "Each element's frequency in cm⁻¹, if one of its atoms moved in every primitive cell, all in step, with the other atoms held, as a root mean square over sites and directions: Li 367, Ni 233, P 746 and O 606. The root mean square of all the frequencies at Γ, with the three acoustic ones as zero, is 563 cm⁻¹."]}, "run_times": {"this_calculation": ["Our DFT code, r²SCANh finite-difference Γ-point phonons with their ground state (28 atoms, 18 k-points, spin-polarised): 83 min on 32 vCPUs (Intel Xeon)."]}}